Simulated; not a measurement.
{"formula": "Zr4CoNiP2", "space_group": "Pm", "property": "relaxed structure and formation energy", "method": {"name": "r²SCAN", "program": "dft", "known_error": "On magnetic metals in our tests, it missed measured formation enthalpies by 0.08 eV per atom and volumes by 2% on average. Its competing phases and elements may have used any of our builds. Put on one zero, their energies agreed within 0.13 meV per atom in nine of ten, but about one magnetic run in fifty ended in another state."}, "notes": ["A learned potential took the relaxation's first steps, and DFT finished it. No distortion of lower symmetry was looked for, except any that an order of spins or orbitals brings, so the crystal may be unstable against one.", "The hull is built from a list of measured and predicted phases of these elements, in the same method. Most of those were relaxed by a learned potential and then loosely by DFT, which in a few left the potential's cell as it was.", "In our tests the cohesive energies of 22 transition metals missed by 0.4 eV per atom on average, and a compound carries its elements' errors in proportion.", "The states at the Fermi level are averaged over about 0.1 eV.", "A label such as Zr1 counts that element's sites, in the structure's order.", "Our list of phases has no other structure of this formula, so none was compared.", "r²SCAN puts the magnetic metals Cr, Fe and Co too low in energy beside many of their compounds, so one that has been made can seem unstable, most of all where that element is among its competing phases. In our tests, the formation energies of CoSb, Co₂P, Zr₂Co, HfCo₂, FeGe, FeSi and Cr₃Si lay about 0.1 to 0.2 eV per atom above measured ones, but those of Pt's alloys with Cr or Fe (CrPt₃, FePt, FePt₃ and Fe₃Pt) lay about as far below.", "A non-collinear magnetic order, of which none was calculated, may be lower.", "r²SCAN can give a metal moments that are too large, or that the real one lacks, and can choose the wrong order."], "structure": {"cell": {"a": 5.244, "b": 3.632, "c": 7.463, "beta": 109.93}, "sites": [["Zr", "1a", 0, 0, 0], ["Zr", "1a", 0.4911, 0, 0.4953], ["Zr", "1b", 0.0704, 0.5, 0.6491], ["Zr", "1b", 0.5568, 0.5, 0.1346], ["Co", "1a", 0.4217, 0, 0.8649], ["Ni", "1b", 0.1333, 0.5, 0.2817], ["P", "1a", 0.9232, 0, 0.3591], ["P", "1b", 0.6379, 0.5, 0.7814]], "relaxed_in": "r²SCAN", "before_relaxation": {"source": "a calculated one from the Open Quantum Materials Database", "space_group": "Pm", "cell": {"a": 5.261, "b": 3.651, "c": 7.448, "beta": 110.29}, "sites": [["Zr", "1a", 0, 0, 0], ["Zr", "1a", 0.4941, 0, 0.4965], ["Zr", "1b", 0.0687, 0.5, 0.6523], ["Zr", "1b", 0.555, 0.5, 0.1342], ["Co", "1a", 0.4268, 0, 0.8645], ["Ni", "1b", 0.1308, 0.5, 0.2822], ["P", "1a", 0.9217, 0, 0.3611], ["P", "1b", 0.6382, 0.5, 0.7822]]}}, "values": {"formation_energy_eV_per_atom": -1.023, "energy_above_hull_meV_per_atom": 3, "cohesive_energy_eV_per_atom": 5.89, "band_gap_eV": 0.0, "states_at_fermi_level_per_eV_per_atom": 0.59, "unenhanced_sommerfeld_coefficient_mJ_per_K2_per_mol_of_atoms": 1.38, "density_g_per_cm3": 6.76, "volume_Å3_per_atom": 16.71, "magnetic_order": "antiferromagnetic", "kind_of_order_is_decided_in_this_method": true, "net_moment_μB_per_formula_unit": 0.0, "dimensions_of_bonding": 3, "is_polar": true, "nearest_neighbours_Å": {"Ni–P": 2.3, "Co–P": 2.34, "Zr–Co": 2.62, "Zr–Ni": 2.68}, "neighbours": {"Zr1": "2 Ni at 2.68 Å, 2 Co at 2.73 and 2.85 Å, 3 P (2 at 2.73 and 1 at 2.84 Å) and 10 Zr at 3.29 to 3.80 Å", "Zr2": "2 Ni at 2.71 Å, 4 P (2 at 2.71, 1 at 2.78 and 1 at 2.80 Å), 1 Co at 2.90 Å and 10 Zr at 3.35 to 3.80 Å", "Zr3": "2 Co at 2.69 Å, 4 P (2 at 2.73, 1 at 2.76 and 1 at 2.80 Å), 1 Ni at 2.87 Å and 9 Zr at 3.31 to 3.65 Å", "Zr4": "2 Co at 2.62 Å, 3 P (2 at 2.76 and 1 at 2.81 Å), 2 Ni at 2.79 and 2.84 Å and 9 Zr at 3.29 to 3.65 Å", "Co": "2 P at 2.34 Å (102° apart) and 7 Zr at 2.62 to 2.90 Å", "Ni": "2 P at 2.30 Å (104° apart) and 7 Zr at 2.68 to 2.87 Å", "P1": "2 Ni at 2.30 Å (104° apart) and 7 Zr at 2.73 to 2.84 Å", "P2": "2 Co at 2.34 Å (102° apart) and 7 Zr at 2.71 to 2.81 Å"}, "shortest_distances_of_other_pairs_Å": {"Co–Co": 3.63, "Ni–Ni": 3.63}, "lowest_mixture_of_other_formulas": [{"formula": "Zr2NiP", "space_group": "P2_1/m", "share_of_atoms": 0.5, "formation_energy_eV_per_atom": -1.082, "structure_is_from": "the Materials Project"}, {"formula": "Zr3P2", "space_group": "Pnma", "share_of_atoms": 0.208, "formation_energy_eV_per_atom": -1.387, "structure_is_by_analogy": true}, {"formula": "ZrCo", "space_group": "Pm-3m", "share_of_atoms": 0.167, "formation_energy_eV_per_atom": -0.318, "structure_is_from": "the Materials Project"}, {"formula": "ZrCoP", "space_group": "Pnma", "share_of_atoms": 0.125, "formation_energy_eV_per_atom": -1.141, "structure_is_from": "the Materials Project"}], "energy_above_that_mixture_meV_per_atom": 3}, "notes_on_the_results": {"notes": ["Through their 3 P, Zr1 and Zr4 each share edges with 3 Zr, and corners with 12 Zr (Zr–P–Zr 74 to 151°). Through their 4 P, Zr2 and Zr3 each share edges with 5 Zr, and corners with 14 Zr (Zr–P–Zr 74 to 151°). That count leaves out Co and Ni.", "The formation energy is relative to ω-Zr (lower in r²SCAN than its usual form), ferromagnetic fcc Co (lower in r²SCAN than its usual form), ferromagnetic fcc Ni and black P (measured enthalpies usually start from red P or else from white P, which lies higher)."]}, "run_times": {"relaxation_and_ground_state": ["The learned potential PET-OMat, first guess at the structure, which DFT may not use (8 atoms): 11 s on 4 vCPUs (AMD EPYC).", "r²SCAN single point, 8 runs (8 atoms): from 17 s (360 k-points, light settings) to 30 s (80 k-points, spin-polarised) on 4 vCPUs (AMD EPYC), summing to 3.1 min.", "r²SCAN single point, 12 runs: from 15 s (8 atoms, 768 k-points) to 71 s (16 atoms, 384 k-points, spin-polarised) on 16 vCPUs (AMD EPYC), summing to 6.9 min.", "r²SCAN relaxation, 3 runs: from 14 s (8 atoms, 270 k-points, 5 steps) to 74 s (16 atoms, 144 k-points, spin-polarised, 6 steps) on 16 vCPUs (AMD EPYC), summing to 1.7 min.", "r²SCAN single point with band energies (16 atoms, 384 k-points, bands at 298 k-points, spin-polarised): 2.3 min on 16 vCPUs (AMD EPYC).", "Together these used 3.1 vCPU-hours."]}}